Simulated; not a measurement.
{"formula": "NbOF3", "space_group": "Cmcm", "property": "Seebeck coefficient against doping and temperature", "of": {"carriers": "electrons"}, "method": {"name": "Boltzmann equation at a constant relaxation time, on HSE06's bands with spin–orbit coupling, as our own script fitted them to its levels and r²SCAN's", "program": "The DFT code and BoltzTraP2 26.3.1", "known_error": "In our only tests with gaps over 1 eV in r²SCAN, on three oxides and TiCoSb, whose gaps reach 2.2 eV, it fell short of all 14 measured coefficients, typically by a third."}, "notes": ["BoltzTraP2 interpolated the bands from 406 k-points that symmetry leaves distinct, and misses further points near the edges by about 1 meV.", "Each mass is that of one parabolic band with as many electrons and the same conductivity or Seebeck coefficient.", "While one sign of carrier conducts, the coefficient depends on how the relaxation time changes with energy, and not on its length. The second set of values has scattering in proportion to the density of states, which in doped crystals missed measurements by more, nearly always falling short, and sometimes had the wrong sign.", "The highest power factor is sought among the dopings of 10¹⁷ to 10²¹ per cm³ that give the coefficient the carriers' own sign, and leave the Fermi level within 0.5 eV of the gap.", "Doping only moves the Fermi level in the static crystal's bands, which is crude at 10²¹ per cm³. Phonon drag and polarons are left out, and whether the crystal can be so doped or so heated isn't calculated.", "The remaining notes are on the crystal's structure and ground state.", "In a wide-gap oxide of Ti, V, Nb, Ta, Mo or W, the gap in r²SCAN+rVV10 is typically 0 to 15% below the measured edge of absorption, by our tests."], "caution": "Some of these results are doubtful; see the notes after them.", "structure": {"cell": {"a": 8.184, "b": 5.575, "c": 5.615}, "sites": [["Nb", "4c", 0, 0.2236, 0.25], ["O", "4a", 0, 0, 0], ["F", "4b", 0, 0.5, 0], ["F", "8g", 0.224, 0.2902, 0.25]], "relaxed_in": "r²SCAN+rVV10", "starting_structure": "a calculated one from the Open Quantum Materials Database"}, "values": {"net_doping_per_cm3": [1e+18, 1e+19, 1e+20, 1e+21], "seebeck_coefficient_microvolt_per_K": {"300 K": [-570, -372, -180, -33], "600 K": [-638, -440, -242, -64], "900 K": [-675, -476, -278, -91]}, "seebeck_coefficient_with_scattering_by_density_of_states_microvolt_per_K": {"300 K": [-532, -337, -162, -29], "600 K": [-621, -424, -230, -57], "900 K": [-662, -464, -267, -80]}, "seebeck_coefficient_by_axis_microvolt_per_K": {"a": {"300 K": [-490, -292, -98, 4], "600 K": [-552, -353, -156, 0], "900 K": [-588, -389, -191, -14]}, "b": {"300 K": [-570, -372, -180, -32], "600 K": [-637, -438, -241, -62], "900 K": [-673, -474, -276, -87]}, "c": {"300 K": [-571, -373, -181, -33], "600 K": [-639, -440, -243, -65], "900 K": [-676, -478, -280, -93]}}, "conductivity_over_relaxation_time_1e18_per_ohm_m_s": {"300 K": [0.044, 0.44, 4.4, 40], "600 K": [0.043, 0.43, 4.2, 39], "900 K": [0.042, 0.42, 4.1, 39]}, "conductivity_over_relaxation_time_by_axis_1e18_per_ohm_m_s": {"a": {"300 K": [0.00041, 0.0039, 0.027, 0.042], "600 K": [0.0002, 0.002, 0.016, 0.042], "900 K": [0.00013, 0.0013, 0.011, 0.04]}, "b": {"300 K": [0.048, 0.48, 4.7, 42], "600 K": [0.046, 0.46, 4.6, 42], "900 K": [0.044, 0.44, 4.4, 40]}, "c": {"300 K": [0.084, 0.84, 8.4, 78], "600 K": [0.082, 0.82, 8.2, 77], "900 K": [0.08, 0.8, 8.0, 76]}}, "fermi_level_above_the_conduction_band_bottom_eV": {"300 K": [-0.11, -0.05, 0.03, 0.23], "600 K": [-0.26, -0.14, -0.02, 0.23], "900 K": [-0.44, -0.26, -0.07, 0.22]}, "conductivity_mass_in_electron_masses": {"300 K": [0.64, 0.64, 0.65, 0.7], "600 K": [0.66, 0.66, 0.66, 0.71], "900 K": [0.68, 0.68, 0.68, 0.73]}, "seebeck_mass_in_electron_masses": {"300 K": [1.8, 1.8, 1.7, 1.1], "600 K": [1.5, 1.5, 1.5, 1.1], "900 K": [1.4, 1.4, 1.3, 1.1]}, "highest_power_factor_over_relaxation_time_1e10_W_per_m_K2_s": {"300 K": 14, "600 K": 29, "900 K": 42}, "doping_at_that_power_factor_per_cm3": {"300 K": 1e+20, "600 K": 2e+20, "900 K": 4e+20}, "seebeck_coefficient_at_that_power_factor_microvolt_per_K": {"300 K": -159, "600 K": -169, "900 K": -168}, "gap_of_these_bands_eV": 4.04}, "ground_state": {"method": "r²SCAN+rVV10", "program": "dft", "energy_above_hull_meV_per_atom": 0, "magnetic_order": "none"}, "notes_on_the_results": {"notes": ["The bands are r²SCAN's, corrected by a fit to HSE06's own levels at 47 k-points. Near the edges the fit misses a point that is left out of it by about 1 meV, on average.", "The bands have a gap of 4.04 eV, against a gap of 3.05 eV in r²SCAN with spin–orbit coupling.", "Within 0.3 eV of their bottom, the conduction bands have minima at the zone-boundary point k = (1, 0, 0) (one valley). Here k is in the reciprocal axes of the conventional cell. Valleys with a barrier of under 15 meV between them count as one.", "The values without an axis are for grains of all orientations side by side. It can conduct under 5% as well along a as it does at best, so the coefficient there is of little use."]}, "run_times": {"this_property": ["r²SCAN single point, 2 runs (10 atoms): 5 s (72 k-points) and 8 s (300 k-points) on 4 vCPUs (AMD EPYC).", "r²SCAN single point with band energies, 2 runs (10 atoms, 72 k-points): 7 s (bands at 4 k-points) and 9 s (bands at 92 k-points) on 4 vCPUs (AMD EPYC).", "r²SCAN+SOC single point with band energies, 6 runs (10 atoms, 72 k-points): from 6 s (bands at 14 k-points) to 24 s (bands at 138 k-points) on 16 vCPUs (AMD EPYC), summing to 78 s.", "r²SCAN+SOC single point with band energies (10 atoms, 72 k-points, bands at 12 k-points): 12 s on 4 vCPUs (AMD EPYC).", "Gaussian-process model of a hybrid's correction to the bands, 3 runs: 1 to 2 s each on 4 vCPUs (Intel Xeon), summing to 4 s.", "HSE06+SOC single point with band energies, 2 runs (10 atoms, 48 k-points, light settings): 39 s (bands at 15 k-points) and 42 s (bands at 18 k-points) on 16 vCPUs (AMD EPYC).", "BoltzTraP2, band interpolation and Boltzmann transport (10 atoms, 5 bands, 406 irreducible k-points): 4 s on 4 vCPUs (Intel Xeon).", "BoltzTraP2, band interpolation and search for valleys (10 atoms, 5 bands, 406 irreducible k-points): 3 s on 4 vCPUs (Intel Xeon).", "Together these used 46 vCPU-minutes."]}}